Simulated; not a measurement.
{"formula": "Mg2NiPt9", "space_group": "P4/mmm", "property": "relaxed structure and formation energy", "method": {"name": "r²SCAN", "program": "our DFT code", "known_error": "On magnetic metals in our tests, it missed measured formation enthalpies by 0.08 eV per atom and volumes by 2% on average. Its competing phases and elements may have used any of our builds. Put on one zero, their energies agreed within 0.13 meV per atom in nine of ten, but about one magnetic run in fifty ended in another state."}, "notes": ["A learned potential took the relaxation's first steps, and DFT finished it. No distortion of lower symmetry was looked for, except any that an order of spins or orbitals brings, so the crystal may be unstable against one.", "The values with spin–orbit coupling rest on a further run, with no atom moved and the spins started along c. All the others leave it out. In our tests on six compounds, our DFT code and VASP differed by 0.01 eV per atom on average in the coupling's effect on the formation energy.", "The hull is built from a list of measured and predicted phases of these elements, in the same method. Most of those were relaxed by a learned potential and then loosely by DFT, which in a few left the potential's cell as it was.", "In our tests the cohesive energies of 22 transition metals missed by 0.4 eV per atom on average, and a compound carries its elements' errors in proportion.", "The states at the Fermi level are averaged over about 0.1 eV.", "A label such as Pt1 counts that element's sites, in the structure's order.", "The formation energy is relative to hcp Mg, ferromagnetic fcc Ni and fcc Pt.", "Our list of phases has no other structure of this formula, so none was compared.", "r²SCAN can give a metal moments that are too large, or that the real one lacks, and can choose the wrong order."], "values": {"formation_energy_eV_per_atom": -0.448, "energy_above_hull_meV_per_atom": 6, "cohesive_energy_eV_per_atom": 5.38, "band_gap_eV": 0.0, "states_at_fermi_level_per_eV_per_atom": 0.92, "unenhanced_sommerfeld_coefficient_mJ_per_K2_per_mol_of_atoms": 2.17, "density_g_per_cm3": 17.35, "volume_Å3_per_atom": 14.86, "magnetic_order": "antiferromagnetic", "kind_of_order_is_decided_in_this_method": true, "net_moment_μB_per_formula_unit": 0.0, "formation_energy_with_spin_orbit_eV_per_atom": -0.426, "band_gap_with_spin_orbit_eV": 0.0, "states_at_fermi_level_with_spin_orbit_per_eV_per_atom": 0.92, "dimensions_of_bonding": 3, "is_polar": false, "nearest_neighbours_Å": {"Ni–Pt": 2.72, "Pt–Pt": 2.72, "Mg–Pt": 2.76}, "neighbours": {"Mg": "12 Pt (4 at 2.76, 4 at 2.77 and 4 at 2.79 Å) [cuboctahedron]", "Ni": "12 Pt (8 at 2.72 and 4 at 2.76 Å) [cuboctahedron]", "Pt1": "8 Pt at 2.72 Å and 4 Ni at 2.76 Å [cuboctahedron]", "Pt2": "8 Pt (4 at 2.76 and 4 at 2.78 Å) and 4 Mg at 2.77 Å [cuboctahedron]", "Pt3": "4 Mg at 2.76 Å and 8 Pt at 2.78 Å [cuboctahedron]", "Pt4": "2 Ni at 2.72 Å, 8 Pt (2 at 2.72, 4 at 2.76 and 2 at 2.78 Å) and 2 Mg at 2.79 Å [cuboctahedron]"}, "shortest_distances_of_other_pairs_Å": {"Mg–Ni": 3.88, "Mg–Mg": 3.9, "Ni–Ni": 3.9}, "lowest_mixture_of_other_formulas": [{"formula": "MgPt3", "space_group": "Pm-3m", "share_of_atoms": 0.583, "formation_energy_eV_per_atom": -0.625, "structure_is_from": "the Materials Project"}, {"formula": "NiPt2", "space_group": "I4/mmm", "share_of_atoms": 0.25, "formation_energy_eV_per_atom": -0.125, "structure_is_from": "Alexandria"}, {"formula": "MgPt7", "space_group": "Fm-3m", "share_of_atoms": 0.167, "formation_energy_eV_per_atom": -0.348, "structure_is_from": "the Materials Project"}], "energy_above_that_mixture_meV_per_atom": 6}, "structure": {"cell": {"a": 3.903, "c": 11.707}, "sites": [["Mg", "2g", 0, 0, 0.3318], ["Ni", "1a", 0, 0, 0], ["Pt", "1c", 0.5, 0.5, 0], ["Pt", "2e", 0, 0.5, 0.5], ["Pt", "2h", 0.5, 0.5, 0.331], ["Pt", "4i", 0, 0.5, 0.1614]], "relaxed_in": "r²SCAN", "before_relaxation": {"source": "a calculated one from the Alexandria database", "space_group": "P4/mmm", "cell": {"a": 3.931, "c": 11.853}, "sites": [["Mg", "2g", 0, 0, 0.3314], ["Ni", "1a", 0, 0, 0], ["Pt", "1c", 0.5, 0.5, 0], ["Pt", "2e", 0, 0.5, 0.5], ["Pt", "2h", 0.5, 0.5, 0.3314], ["Pt", "4i", 0, 0.5, 0.1619]]}}, "notes_on_the_results": {"notes": ["The relaxed crystal is itself among the listed phases, one from Alexandria."]}, "run_times": {"relaxation_and_ground_state": ["The learned potential PET-OMat, first guess at the structure, which DFT may not use (12 atoms): 13 s on 4 vCPUs (AMD EPYC).", "Our DFT code, r²SCAN single point, 6 runs: from 10 s (12 atoms, 243 k-points, light settings) to 2.1 min (24 atoms, 128 k-points, spin-polarised, light settings) on 4 vCPUs, summing to 5.3 min.", "Our DFT code, r²SCAN relaxation (12 atoms, 196 k-points, spin-polarised, 6 steps): 5.0 min on 4 vCPUs (Intel Xeon 6975P-C).", "Our DFT code, r²SCAN relaxation (12 atoms, 486 k-points, spin-polarised, 4 steps): 20 s on one H100 GPU.", "Our DFT code, r²SCAN single point, 7 runs (spin-polarised): from 49 s (24 atoms, 100 k-points, light settings) to 3.1 min (12 atoms, 486 k-points) on 4 vCPUs, summing to 11 min.", "Our DFT code, r²SCAN relaxation (24 atoms, 243 k-points, spin-polarised, 4 steps): 5 s on one H100 GPU.", "Our DFT code, r²SCAN single point with band energies (24 atoms, 243 k-points, bands at 65 k-points, spin-polarised): 2.5 min on 4 vCPUs (AMD EPYC 9R45).", "Our DFT code, r²SCAN single point with density of states (24 atoms, 64 k-points, 512-point k-mesh for the density of states, spin-polarised): 71 s on 4 vCPUs (AMD EPYC 9R45).", "Our DFT code, r²SCAN+SOC single point with density of states (24 atoms, 64 k-points, 512-point k-mesh for the density of states): 1.9 min on 16 vCPUs (AMD EPYC).", "Together these used 2.2 vCPU-hours and 25 s of an H100."]}}